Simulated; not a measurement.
{"formula": "Sc4Pd2CuAl", "space_group": "R-3m", "property": "relaxed structure and formation energy", "method": {"name": "r²SCAN", "program": "dft", "known_error": "On alloys and other crystals with few anions or none in our tests, it missed measured formation enthalpies by 0.05 eV per atom and volumes by 1.5% on average. Its competing phases and elements may have used any of our builds. Put on one zero, their energies agreed within 0.13 meV per atom in nine of ten, but about one magnetic run in fifty ended in another state."}, "notes": ["A learned potential took the relaxation's first steps, and DFT finished it. No distortion of lower symmetry was looked for, except any that an order of spins or orbitals brings, so the crystal may be unstable against one.", "The hull is built from a list of measured and predicted phases of these elements, in the same method. Most of those were relaxed by a learned potential and then loosely by DFT, which in a few left the potential's cell as it was.", "In our tests the cohesive energies of 22 transition metals missed by 0.4 eV per atom on average, and a compound carries its elements' errors in proportion.", "The states at the Fermi level are averaged over about 0.1 eV.", "A label such as Sc1 counts that element's sites, in the structure's order.", "The formation energy is relative to hcp Sc (ferromagnetic in r²SCAN, unlike the real metal; the moments lower that metal by about 40 meV per Sc atom), fcc Pd (ferromagnetic in r²SCAN, unlike the real metal; the moments lower that metal by about 10 meV per Pd atom), fcc Cu and fcc Al.", "Our list of phases has no other structure of this formula, so none was compared."], "structure": {"cell": {"a": 4.675, "c": 22.951}, "sites": [["Sc", "6c", 0, 0, 0.12], ["Sc", "6c", 0, 0, 0.3712], ["Pd", "6c", 0, 0, 0.243], ["Cu", "3a", 0, 0, 0], ["Al", "3b", 0, 0, 0.5]], "relaxed_in": "r²SCAN", "before_relaxation": {"source": "a calculated one from the Alexandria database", "space_group": "R-3m", "cell": {"a": 4.706, "c": 23.055}, "sites": [["Sc", "6c", 0, 0, 0.1204], ["Sc", "6c", 0, 0, 0.3715], ["Pd", "6c", 0, 0, 0.2435], ["Cu", "3a", 0, 0, 0], ["Al", "3b", 0, 0, 0.5]]}}, "values": {"formation_energy_eV_per_atom": -0.634, "energy_above_hull_meV_per_atom": 26, "cohesive_energy_eV_per_atom": 4.61, "band_gap_eV": 0.0, "states_at_fermi_level_per_eV_per_atom": 0.55, "unenhanced_sommerfeld_coefficient_mJ_per_K2_per_mol_of_atoms": 1.29, "density_g_per_cm3": 5.54, "volume_Å3_per_atom": 18.1, "magnetic_order": "none", "dimensions_of_bonding": 3, "is_polar": false, "nearest_neighbours_Å": {"Sc–Cu": 2.75, "Sc–Pd": 2.78, "Sc–Al": 2.9}, "neighbours": {"Sc1": "1 Cu at 2.75 Å, 4 Pd (3 at 2.78 and 1 at 2.82 Å), 3 Al at 2.90 Å and 6 Sc (3 at 3.29 and 3 at 3.45 Å)", "Sc2": "3 Cu at 2.84 Å, 4 Pd (1 at 2.94 and 3 at 2.96 Å), 1 Al at 2.96 Å and 6 Sc (3 at 3.21 and 3 at 3.29 Å)", "Pd": "8 Sc at 2.78 to 2.96 Å and 3 Al at 3.22 Å", "Cu": "8 Sc (2 at 2.75 and 6 at 2.84 Å) [cube]", "Al": "8 Sc (6 at 2.90 and 2 at 2.96 Å) and 6 Pd at 3.22 Å"}, "shortest_distances_of_other_pairs_Å": {"Pd–Cu": 3.4}, "lowest_mixture_of_other_formulas": [{"formula": "Sc2Pd", "space_group": "Fd-3m", "share_of_atoms": 0.375, "formation_energy_eV_per_atom": -0.662, "structure_is_from": "the Materials Project"}, {"formula": "ScCuAl", "space_group": "P-62m", "share_of_atoms": 0.375, "formation_energy_eV_per_atom": -0.493, "structure_is_by_analogy": true}, {"formula": "ScPd", "space_group": "Pm-3m", "share_of_atoms": 0.25, "formation_energy_eV_per_atom": -0.908, "structure_is_from": "the Materials Project"}], "energy_above_that_mixture_meV_per_atom": 26}, "notes_on_the_results": {"notes": ["No lower state came from starting with parallel spins."]}, "run_times": {"relaxation_and_ground_state": ["The learned potential PET-MAD, first guess at the structure, which DFT may not use (8 atoms): 13 s on 4 vCPUs (AMD EPYC).", "r²SCAN single point, 5 runs (8 atoms): from 8 s (256 k-points, light settings) to 15 s (784 k-points) on 4 vCPUs (AMD EPYC), summing to 56 s.", "r²SCAN relaxation (8 atoms, 256 k-points, 5 steps): 16 s on 4 vCPUs (AMD EPYC).", "r²SCAN single point with band energies (8 atoms, 338 k-points, bands at 154 k-points): 23 s on 4 vCPUs (AMD EPYC).", "Together these used 7.2 vCPU-minutes."]}}